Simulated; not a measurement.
{"formula": "Au2SCl2", "space_group": "P-1", "property": "Mössbauer parameters", "of": {"nucleus": "197Au"}, "method": {"name": "r²SCAN+rVV10", "program": "dft", "known_error": "Those of linear gold(I) were 11 to 38% too small, and those of square-planar gold(III) up to 1.9 mm/s off, most of all where the measured one is near zero."}, "notes": ["Spin–orbit coupling is left out, which can move the gradients at and beside Au. In our tests it moved some heavy elements' by next to nothing, and Bi's in Bi₂Se₃ by over half."], "caution": "The crystal's structure or ground state is in some doubt; see the notes after the results.", "values": {"sites": {"Au1": {"isomer_shift_mm_per_s": null, "quadrupole_splitting_mm_per_s": -2.17, "Vzz_1e21_V_per_m2": -19.7, "asymmetry": 0.47, "Vzz_axis": "along its bonds to Cl and S"}, "Au2": {"isomer_shift_mm_per_s": null, "quadrupole_splitting_mm_per_s": -3.34, "Vzz_1e21_V_per_m2": -31.1, "asymmetry": 0.29, "Vzz_axis": "along its bonds to Cl and S"}}}, "structure": {"cell": {"a": 3.554, "b": 7.143, "c": 9.097, "alpha": 83.76, "beta": 78.68, "gamma": 79.69}, "sites": [["Au", "2i", 0.0806, 0.3658, 0.3312], ["Au", "2i", 0.2347, 0.7427, 0.9946], ["S", "2i", 0.4037, 0.5061, 0.8274], ["Cl", "2i", 0.0622, 0.9616, 0.1816], ["Cl", "2i", 0.4242, 0.7637, 0.5023]], "relaxed_in": "r²SCAN+rVV10", "starting_structure": "a calculated one from the Alexandria database"}, "ground_state": {"method": "r²SCAN+rVV10", "program": "dft", "energy_above_hull_meV_per_atom": 0, "magnetic_order": "none"}, "notes_on_the_results": {"notes": ["The parameters are for atoms at rest. Velocities are for the γ ray of 77.3 keV. The splitting has the sign of eQVzz, for the ground level's tabulated quadrupole moment Q of +547 mb (Stone, IAEA, INDC(NDS)-0833, 2021). A site's number counts its element's sites in the structure's order.", "At Au1 the isomer shift comes out as +0.49 mm/s.", "At Au2 the isomer shift comes out as +0.42 mm/s.", "By Löwdin's projections in the DFT code, Au1's d orbitals hold 9.46 electrons, and dxy + dx²−y² − (dxz + dyz)/2 − dz² is +0.22, with z along the axis of Vzz; Au2's d orbitals hold 9.53 electrons, and dxy + dx²−y² − (dxz + dyz)/2 − dz² is +0.24, with z along the axis of Vzz. These counts move charge from anions to cations, so they compare only between sites with like neighbours, and to about 0.03 electron. A positive imbalance makes Vzz more positive, but uneven p orbitals, which aren't counted, often outweigh it.", "The isomer shift is against a source in Pt, from the density at the nucleus by a straight line that is fitted to the measured shifts of 12 sites. It misses those by nearly a fifth of their range, so the shift isn't given as a value.", "The remaining notes are on the crystal's structure and ground state.", "In r²SCAN+rVV10, a gap as narrow as this crystal's is often half the real one, or less."]}, "run_times": {"this_property": ["r²SCAN+rVV10 single point with electric field gradients (10 atoms, 198 k-points): 45 s on 4 vCPUs (Intel Xeon).", "r²SCAN+rVV10 single point (10 atoms, 198 k-points): 8 s on 16 vCPUs (AMD EPYC).", "Together these used 5.1 vCPU-minutes."]}}